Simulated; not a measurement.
{"formula": "BaLaAgTe3", "space_group": "P2_1/m", "property": "large polarons", "method": {"name": "r²SCAN+rVV10, by Fröhlich's model and Feynman's solution of it, from the band masses, the Born charges and the vibrations at Γ, with the response to a field in r²SCAN", "program": "dft", "known_error": "In our tests on six simple semiconductors and halides, the electrons' coupling lay within 20% of the value that follows from measurements in five (listed by Devreese, arXiv:cond-mat/0004497) and was half of it in CuCl (whose measured phonon we took from memory), and holes, edges of d or f bands and compounds of Pb, Bi or Po weren't tested."}, "notes": ["Spin–orbit coupling is left out. Where an edge is made of the levels of Te, other than s levels, it can change that carrier's mass severalfold, and the other values change with the mass.", "Masses are in electron masses, at the polar phonons' energy from each band edge, and α is the Fröhlich coupling. The model leaves out short-range forces, which can trap a carrier whatever its α.", "Here k is in the reciprocal vectors of the cell that is given.", "The remaining notes are on the crystal's structure and ground state.", "r²SCAN+rVV10 puts Cu's and Ag's filled d levels too high, so such a compound's gap is typically 0.6 to 1.1 eV too narrow, and can close.", "With spin–orbit coupling a gap in r²SCAN+rVV10 is usually too narrow, so it needn't be nearer the real one than the gap without."], "caution": "Some of these results are doubtful; see the notes after them.", "values": {"electron_frohlich_coupling": 1.39, "electron_polaron_binding_meV": 25, "electron_polaron_mass_m_e": 0.62, "hole_frohlich_coupling": 1.96, "hole_polaron_binding_meV": 35, "hole_polaron_mass_m_e": 1.3, "mean_longitudinal_polar_phonon_meV": 18}, "structure": {"cell": {"a": 9.492, "b": 4.59, "c": 10.099, "beta": 103.83}, "sites": [["Ag", "2e", 0.0801, 0.25, 0.0812], ["Ba", "2e", 0.1893, 0.25, 0.7418], ["La", "2e", 0.6763, 0.25, 0.6649], ["Te", "2e", 0.0978, 0.25, 0.3683], ["Te", "2e", 0.5616, 0.25, 0.3337], ["Te", "2e", 0.766, 0.25, 0.9876]], "relaxed_in": "r²SCAN+rVV10", "starting_structure": "a calculated one from the Alexandria database"}, "ground_state": {"method": "r²SCAN+rVV10", "program": "dft", "energy_above_hull_meV_per_atom": 24, "magnetic_order": "none"}, "notes_on_the_results": {"notes": ["ε∞ is 7.10 and ε₀ is 13.6, and 1/ε∞ − 1/ε₀, as a mean over directions, is 0.0671. The longitudinal polar modes that screen most lie between 14 and 20 meV.", "Electrons, at the zone-boundary point k = (0, 0, 0.5): the conductivity mass is 0.46, and α uses ⟨√m⟩² = 0.55. Summed over the polar modes, α is 1.39, and with a mean phonon of 18 meV the length √(ħ/2mω) is 19.9 Å. The polaron is bound by 24.9 meV, and its mass is 0.62. With the band's anisotropy, the coupling is taken to add to the polaron's mass as α = 1.65 would in a round band. By direction and band, the masses run from about 0.29 to 2.7 or more, so one mass stands for them only roughly. At 0.32 Å⁻¹ from this edge the band is still within 0.04 eV of it, where even the heaviest fitted mass would put it 0.14 eV away. So the band is flatter along that way than the model takes it to be, or has another valley there, and these carriers' values are rough.", "Holes, at Γ: the conductivity mass is 0.70, and α uses ⟨√m⟩² = 1.1. Summed over the polar modes, α is 1.96, and with a mean phonon of 17 meV the length √(ħ/2mω) is 14.3 Å. The polaron is bound by 35.1 meV, and its mass is 1.3. With the band's anisotropy, the coupling is taken to add to the polaron's mass as α = 2.95 would in a round band. By direction and band, the masses run from about 0.27 to 8.0 or more, so one mass stands for them only roughly.", "With so narrow a calculated gap, ε∞ and a light band's mass can be far off, and the polarons' values with them.", "The remaining notes are on the crystal's structure and ground state.", "The crystal lies 24 meV per atom above another structure of this formula, one built by analogy with a form of BaYAgTe₃, in space group Cmcm."]}, "run_times": {"this_property": ["r²SCAN+rVV10 finite-difference Γ-point phonons with their ground state (12 atoms, 60 k-points): 3.9 min on 16 vCPUs (Intel Xeon).", "r²SCAN DFPT permittivity and Born charges with their ground state (12 atoms, 60 k-points, further k-points of its own for the field's response): 97 s on 16 vCPUs (Intel Xeon).", "r²SCAN+rVV10 single point with band energies, 2 runs (12 atoms, 30 k-points, bands at 105 k-points): 18 to 26 s each on 16 vCPUs (Intel Xeon).", "r²SCAN+rVV10 single point with band energies (12 atoms, 30 k-points, bands at 10 k-points): 16 s on 4 vCPUs (Intel Xeon).", "Together these used 1.7 vCPU-hours."]}}